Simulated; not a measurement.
{"material": "amorphous Zr₆₇Hf₃₃ oxide", "family": "amorphous high-κ oxides", "design": {"base": "Zr", "second": "Hf", "second_percent": 33, "third": null, "third_percent": 0, "fourth": null, "fourth_percent": 0, "nitrogen": 0}, "nominal_atomic_percent": {"Hf": 11.0, "O": 66.67, "Zr": 22.33}, "method": "One cell of this glass, which learned potentials quenched from the melt and DFT then relaxed. One cell's values scatter about the glass's. Springs kept the hot anions from pairing. So fast a quench leaves more disorder than a real glass has, and the composition may really crystallise or unmix. VASP then calculated the cells in r²SCAN+rVV10 at one k-point, without spin. A cell counts as relaxed if no force is over 0.15 eV/Å. A learned potential proposes how the ions follow a strain or a field, and directions in which it slides are pinned. That can leave one cell's modulus a fifth too high. The moduli are Voigt's averages, an upper bound. Neighbours are counted within 1.32 times the cation's usual distance to its three nearest anions, and their means are over the cations. The mean bond length averages each kind of bond's median. The formation energy is from the elements' crystals and molecules, whose runs had their own cutoff and k-meshes, with no correction. The electrons' responses are plain r²SCAN's. The spectrum is of independent electrons on a finer mesh, with the empty bands raised by HSE06's shift. Tauc's line is fitted where α is 30,000 to 200,000 per cm, and no gap is given where it ends well below the cells' lowest transitions. The index is at 633 nm, from ε∞ in a finite field, with that spectrum's dispersion.", "check_against_measurements": {"summary": "Against measurements on dense films and bulk glasses of oxides and oxynitrides, this method's mean error, and its root-mean-square error in a change, were: density 1% low and 5% (45 cases); Young's modulus 18% low and 21% (29 cases); index 1% high and 3% (34 cases); dielectric constant κ 3% low and 37% (76 cases); Tauc gap 13% low and 23% (31 cases, and 1 with no value). Over amorphous materials of all sorts, they were 1% high and 2% for 50 bond lengths, and 1% high and 13% for 53 coordination numbers. No formation energy or thermal conductivity was compared.", "properties": {"density": {"bar": "met", "least_change_taken_as_resolved": "12%"}, "Young's modulus": {"bar": "missed, with an error in a change of 21% (23% among films), against a bar of 11% and 64% for predicting no change", "least_change_taken_as_resolved": "26%"}, "refractive index": {"bar": "missed, with an error in a change of 4.1% among films, against a bar of 3.5% and 19% for predicting no change", "least_change_taken_as_resolved": "7%"}, "dielectric constant κ": {"bar": "missed, with an error in a change of 37% (45% among films), against a bar of 15% and 90% for predicting no change", "least_change_taken_as_resolved": "57%"}, "Tauc gap": {"bar": "missed, with an error in a change of 23%, against a bar of 9% and 39% for predicting no change", "least_change_taken_as_resolved": "26%"}, "mean bond length": {"bar": "missed, with an error in a change of 2.7% among films, against a bar of 2% and 22% for predicting no change", "least_change_taken_as_resolved": "4%"}, "mean coordination number": {"bar": "missed, with an error in a change of 13% (15% among films), against a bar of 10% and 69% for predicting no change", "least_change_taken_as_resolved": "17%"}}}, "known_limit": "In the comparison with measurements, five of nine films with much La or Zr had a calculated κ of 1.6 to 1.8 times the measured one, though two of LaLuO₃ had a third too little. So a rise in κ that comes from adding either may not be real.", "atoms_in_the_cell": {"Hf": 11, "O": 66, "Zr": 22}, "density_g_per_cm3": 7.009, "youngs_modulus_gpa": 146.084, "mean_coordination": 6.636, "mean_bond_length_angstrom": 2.122, "formation_energy_ev_per_atom": -3.697, "static_dielectric_constant": 23.717, "refractive_index": 2.188, "tauc_gap_ev": 5.23, "bulk_modulus_gpa": 125.649, "shear_modulus_gpa": 55.918, "electronic_dielectric_constant": 4.632, "hse06_gap_between_levels_at_gamma_ev": 5.231, "failures": [], "structure_from_the_learned_potential": {"cubic_cell_side_angstrom": 10.615, "positions_angstrom": {"Hf": [[9.135, 6.007, 4.67], [9.466, 3.704, 7.314], [8.694, 8.57, 6.938], [4.079, 1.701, 2.499], [6.048, 8.527, 8.885], [7.125, 6.534, 1.29], [3.966, 8.719, 2.117], [3.437, 4.758, 1.995], [5.967, 4.697, 3.997], [7.084, 1.526, 4.838], [7.518, 0.866, 8.003]], "O": [[0.042, 5.056, 6.126], [7.106, 10.19, 4.009], [7.797, 1.446, 1.888], [4.419, 8.366, 10.132], [7.383, 3.287, 3.794], [10.486, 7.779, 6.725], [5.944, 5.922, 10.029], [2.776, 0.554, 3.536], [8.158, 7.792, 5.19], [7.352, 7.963, 10.434], [5.309, 2.303, 0.888], [8.189, 5.092, 6.249], [2.19, 6.828, 6.171], [5.368, 6.568, 4.837], [2.86, 10.335, 8.559], [5.935, 1.282, 6.651], [5.173, 1.366, 4.215], [3.207, 1.311, 6.372], [7.324, 7.296, 7.73], [9.997, 6.854, 9.158], [7.416, 2.009, 9.826], [0.22, 4.31, 8.805], [3.041, 6.858, 1.304], [2.003, 5.313, 3.33], [3.865, 4.49, 10.611], [9.917, 4.628, 3.407], [8.918, 1.266, 3.99], [7.491, 6.046, 3.404], [2.688, 10.034, 1.066], [10.395, 0.84, 1.809], [2.071, 7.525, 9.074], [10.529, 9.921, 4.062], [0.455, 2.38, 4.005], [5.637, 7.671, 2.109], [3.023, 2.647, 8.535], [5.063, 10.51, 1.796], [1.103, 1.723, 9.828], [5.697, 4.22, 6.005], [0.05, 7.141, 3.994], [9.908, 3.111, 0.666], [8.511, 10.248, 0.487], [0.533, 2.539, 6.59], [2.922, 3.989, 5.894], [9.383, 6.619, 1.08], [8.056, 8.39, 2.393], [8.348, 2.356, 6.3], [5.38, 9.108, 6.79], [0.711, 10.374, 6.529], [8.432, 10.507, 6.274], [1.036, 5.216, 0.631], [2.922, 9.201, 5.862], [8.193, 4.514, 8.764], [9.453, 1.646, 8.385], [2.638, 2.9, 1.496], [0.108, 9.918, 9.612], [4.279, 3.585, 3.434], [0.395, 8.611, 1.22], [4.67, 8.98, 4.093], [8.157, 9.574, 8.602], [4.799, 6.723, 7.863], [5.508, 5.121, 1.953], [6.002, 10.55, 9.241], [7.801, 4.605, 0.804], [2.123, 8.44, 3.22], [2.55, 5.177, 8.637], [5.569, 3.75, 8.487]], "Zr": [[3.809, 6.384, 9.751], [4.115, 7.513, 6.1], [0.991, 6.225, 7.869], [0.899, 6.778, 2.13], [1.294, 10.335, 2.535], [9.606, 5.029, 10.406], [4.417, 10.562, 5.565], [6.126, 3.855, 10.456], [4.281, 2.992, 6.949], [6.473, 0.634, 0.515], [8.718, 10.255, 2.652], [9.752, 1.255, 10.364], [6.633, 5.345, 7.595], [10.17, 1.054, 5.571], [9.376, 8.425, 10.417], [1.307, 4.045, 4.828], [2.032, 9.304, 9.923], [1.981, 3.591, 10.05], [1.125, 8.549, 5.282], [9.346, 2.828, 2.685], [1.708, 1.145, 7.881], [6.603, 8.178, 3.899]]}}, "structure_relaxed_by_dft": {"cubic_cell_side_angstrom": 10.599, "positions_angstrom": {"Hf": [[9.134, 6.0, 4.671], [9.449, 3.698, 7.303], [8.683, 8.562, 6.933], [4.072, 1.695, 2.497], [6.03, 8.518, 8.866], [7.11, 6.53, 1.291], [3.96, 8.706, 2.136], [3.439, 4.756, 1.992], [5.967, 4.696, 3.989], [7.073, 1.53, 4.828], [7.506, 0.87, 7.984]], "O": [[0.04, 5.051, 6.11], [7.094, 10.172, 4.012], [7.767, 1.453, 1.899], [4.402, 8.363, 10.116], [7.386, 3.297, 3.793], [10.462, 7.754, 6.701], [5.939, 5.916, 10.012], [2.784, 0.535, 3.539], [8.155, 7.78, 5.186], [7.324, 7.966, 10.422], [5.303, 2.296, 0.897], [8.175, 5.082, 6.235], [2.185, 6.811, 6.153], [5.392, 6.546, 4.851], [2.849, 10.315, 8.547], [5.921, 1.271, 6.634], [5.168, 1.371, 4.203], [3.193, 1.31, 6.353], [7.314, 7.285, 7.719], [9.972, 6.851, 9.137], [7.425, 1.995, 9.813], [0.217, 4.304, 8.783], [3.039, 6.847, 1.302], [2.006, 5.313, 3.323], [3.868, 4.479, 10.597], [9.912, 4.636, 3.393], [8.903, 1.275, 3.983], [7.487, 6.044, 3.396], [2.692, 10.035, 1.076], [10.376, 0.844, 1.801], [2.065, 7.516, 9.051], [10.5, 9.907, 4.056], [0.461, 2.376, 3.992], [5.621, 7.647, 2.119], [3.016, 2.643, 8.525], [5.065, 10.486, 1.806], [1.104, 1.714, 9.812], [5.703, 4.186, 5.988], [0.043, 7.143, 3.982], [9.902, 3.107, 0.655], [8.488, 10.24, 0.492], [0.53, 2.542, 6.574], [2.922, 3.988, 5.895], [9.361, 6.619, 1.073], [8.039, 8.381, 2.379], [8.323, 2.353, 6.301], [5.387, 9.087, 6.781], [0.701, 10.347, 6.517], [8.415, 10.491, 6.266], [1.035, 5.212, 0.626], [2.922, 9.187, 5.874], [8.174, 4.499, 8.754], [9.448, 1.638, 8.356], [2.638, 2.893, 1.492], [0.101, 9.903, 9.599], [4.272, 3.585, 3.433], [0.398, 8.614, 1.223], [4.657, 8.94, 4.105], [8.145, 9.563, 8.599], [4.794, 6.715, 7.853], [5.514, 5.108, 1.941], [5.99, 10.539, 9.215], [7.794, 4.593, 0.807], [2.118, 8.426, 3.226], [2.55, 5.165, 8.624], [5.557, 3.742, 8.475]], "Zr": [[3.799, 6.376, 9.734], [4.109, 7.498, 6.084], [0.99, 6.216, 7.851], [0.89, 6.763, 2.13], [1.283, 10.323, 2.532], [9.587, 5.025, 10.385], [4.412, 10.547, 5.555], [6.111, 3.85, 10.445], [4.283, 2.986, 6.94], [6.46, 0.627, 0.51], [8.704, 10.245, 2.65], [9.739, 1.247, 10.339], [6.623, 5.339, 7.581], [10.15, 1.052, 5.559], [9.347, 8.421, 10.403], [1.311, 4.036, 4.819], [2.033, 9.288, 9.92], [1.976, 3.581, 10.044], [1.127, 8.538, 5.27], [9.326, 2.836, 2.666], [1.708, 1.149, 7.862], [6.604, 8.164, 3.897]]}}, "run_times": ["melt and quench on the learned potential PET-MAD-S 1.6 (with VASP's single points, to correct its pressure), 6 runs (99 to 102 atoms): 7,185 to 13,682 s each on 4 vCPUs (AMD EPYC).", "r²SCAN+rVV10 relaxation in VASP, 6 runs (99 to 102 atoms): 264 to 718 s each on 16 vCPUs (AMD EPYC, Intel Xeon).", "r²SCAN response to a field in VASP, 4 runs (99 to 102 atoms): 915 to 2,194 s each on 16 vCPUs (AMD EPYC, Intel Xeon).", "r²SCAN+rVV10 force constants in VASP, 4 runs (99 to 102 atoms): 515 to 767 s each on 16 vCPUs (AMD EPYC, Intel Xeon).", "r²SCAN+rVV10 elastic constants in VASP, 6 runs (99 to 102 atoms): 757 to 1,165 s each on 16 vCPUs (AMD EPYC, Intel Xeon).", "HSE06 levels in VASP, 4 runs (99 to 102 atoms): 232 to 417 s each on 16 vCPUs (AMD EPYC, Intel Xeon).", "r²SCAN optical spectrum in VASP, 4 runs (99 to 102 atoms): 616 to 1,176 s each on 16 vCPUs (AMD EPYC, Intel Xeon)."]}